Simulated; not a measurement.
{"formula": "BaCaPt2Zn2", "space_group": "P-3m1", "property": "relaxed structure and formation energy", "method": {"name": "r²SCAN", "program": "our DFT code", "known_error": "On alloys and other crystals with few anions or none in our tests, it missed measured formation enthalpies by 0.05 eV per atom and volumes by 1.5% on average. Its competing phases and elements may have used any of our builds. Put on one zero, their energies agreed within 0.13 meV per atom in nine of ten, but about one magnetic run in fifty ended in another state."}, "notes": ["A learned potential took the relaxation's first steps, and DFT finished it. No distortion of lower symmetry was looked for, except any that an order of spins or orbitals brings, so the crystal may be unstable against one.", "The values with spin–orbit coupling rest on a further run, with no atom moved. All the others leave it out. In our tests on six compounds, our DFT code and VASP differed by 0.01 eV per atom on average in the coupling's effect on the formation energy.", "The hull is built from a list of measured and predicted phases of these elements, in the same method. Most of those were relaxed by a learned potential and then loosely by DFT, which in a few left the potential's cell as it was.", "In our tests the cohesive energies of 22 transition metals missed by 0.4 eV per atom on average, and a compound carries its elements' errors in proportion.", "The states at the Fermi level are averaged over about 0.1 eV.", "The formation energy is relative to bcc Ba, fcc Ca, fcc Pt and hcp Zn.", "Our list of phases has no other structure of this formula, so none was compared."], "values": {"formation_energy_eV_per_atom": -0.778, "energy_above_hull_meV_per_atom": 22, "cohesive_energy_eV_per_atom": 3.85, "band_gap_eV": 0.0, "states_at_fermi_level_per_eV_per_atom": 0.35, "unenhanced_sommerfeld_coefficient_mJ_per_K2_per_mol_of_atoms": 0.82, "density_g_per_cm3": 8.36, "volume_Å3_per_atom": 23.11, "magnetic_order": "none", "formation_energy_with_spin_orbit_eV_per_atom": -0.743, "band_gap_with_spin_orbit_eV": 0.0, "states_at_fermi_level_with_spin_orbit_per_eV_per_atom": 0.35, "dimensions_of_bonding": 3, "is_polar": false, "nearest_neighbours_Å": {"Pt–Zn": 2.55, "Ca–Zn": 3.07, "Ba–Pt": 3.46}, "neighbours": {"Ba": "6 Pt at 3.46 Å and 6 Zn at 3.51 Å", "Ca": "6 Zn at 3.07 Å and 6 Pt at 3.11 Å", "Pt": "3 Zn at 2.55 Å, 3 Ca at 3.11 Å and 3 Ba at 3.46 Å", "Zn": "3 Pt at 2.55 Å, 3 Ca at 3.07 Å and 3 Ba at 3.51 Å [1 more Pt at 3.49 Å]"}, "lowest_mixture_of_other_formulas": [{"formula": "BaPtZn", "space_group": "P6_3/mmc", "share_of_atoms": 0.5, "formation_energy_eV_per_atom": -0.738, "structure_is_from": "OQMD"}, {"formula": "CaPtZn", "space_group": "Pnma", "share_of_atoms": 0.5, "formation_energy_eV_per_atom": -0.862, "structure_is_by_analogy": true}], "energy_above_that_mixture_meV_per_atom": 22}, "structure": {"cell": {"a": 4.409, "c": 8.237}, "sites": [["Ba", "1a", 0, 0, 0], ["Ca", "1b", 0, 0, 0.5], ["Pt", "2d", "1/3", "2/3", 0.2837], ["Zn", "2d", "1/3", "2/3", 0.7074]], "relaxed_in": "r²SCAN", "before_relaxation": {"source": "a calculated one from the Alexandria database", "space_group": "P-3m1", "cell": {"a": 4.489, "c": 8.121}, "sites": [["Ba", "1a", 0, 0, 0], ["Ca", "1b", 0, 0, 0.5], ["Pt", "2d", "1/3", "2/3", 0.289], ["Zn", "2d", "1/3", "2/3", 0.7003]]}}, "notes_on_the_results": {"notes": ["No lower state came from starting with parallel spins."]}, "run_times": {"relaxation_and_ground_state": ["The learned potential PET-MAD, first guess at the structure, which DFT may not use (6 atoms): 17 s on 4 vCPUs (AMD EPYC).", "Our DFT code, r²SCAN single point, 5 runs (6 atoms): from 7 s (75 k-points, spin-polarised) to 16 s (726 k-points) on 4 vCPUs (AMD EPYC), summing to 57 s.", "Our DFT code, r²SCAN relaxation (6 atoms, 375 k-points, 4 steps): 16 s on 4 vCPUs (AMD EPYC).", "Our DFT code, r²SCAN single point with band energies (6 atoms, 375 k-points, bands at 208 k-points): 19 s on 4 vCPUs (AMD EPYC).", "Our DFT code, r²SCAN single point with density of states (6 atoms, 196 k-points, 1,568-point k-mesh for the density of states): 13 s on 4 vCPUs (AMD EPYC).", "Our DFT code, r²SCAN+SOC single point with density of states (6 atoms, 196 k-points, 1,568-point k-mesh for the density of states): 13 s on 16 vCPUs (AMD EPYC).", "Together these used 12 vCPU-minutes."]}}